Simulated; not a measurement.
{"formula": "CsCmPo2", "space_group": "R-3m", "property": "orbital make-up of the electronic states", "method": {"name": "r²SCAN+rVV10, with Löwdin's projections of the states", "program": "our DFT code", "known_error": "In our tests on 61 crystals, our DFT code and VASP agreed within 0.05 eV on a centre and 1 point on a share nine times in ten, but another choice of orbitals often changes a share by 10 to 60% of itself, and typically moves a centre by 0.1 eV, or by 0.3 for an early metal's d and 0.7 for a metal's p."}, "notes": ["Our DFT code projects the states on free atoms' orbitals, made orthogonal by Löwdin's method, and our own script averages over energy, so counts and shares are approximate.", "A shell's centre is the mean energy of the middle 80% of its filled states, over all its element's atoms, and its marks are the means around their 10% and 90% points. Its count includes its share of the bonds, so a formally empty shell has one too.", "Energies are from the valence-band top, and states are counted down to −12 eV, or −17 for Cs 5p, Cm 6d and Po 6p. A shell may have gaps between its marks, so its centre is a mean and needn't be a level. Weight in a distant band can pull a mark far out, and the centre too.", "In reality the 5f states of Cm are much changed by spin–orbit coupling and by correlation, which are left out, so their figures are only a rough guide.", "The shares of the highest filled and the lowest empty state are means over any states that are degenerate with them. Those within 0.3 eV can differ, since a flatter band nearby can outweigh that state.", "The rest of the states lies in shells that aren't named, such as most elements' outer s, or in no orbital, as between the atoms. Most metals' empty p shells aren't projected on, so their neighbours' counts and shares take in part of that weight.", "The empty d shell of Cs isn't projected on, so the other atoms' shares take in part of that weight.", "The d shell of Cm is wide enough to take in part of the neighbours' states, so its weight in the filled states can be too high.", "These states are calculated without spin–orbit coupling, which would split Cs 5p and Po 6p, and could mix or swap the make-up of the band edges.", "The remaining notes are on the crystal's structure and ground state.", "Nearly all the compounds of Cm and Po from which the hull is built are copies of like elements' compounds, so a missing competing phase is likelier than usual.", "The ground state's two gaps alone don't show whether spin–orbit coupling has inverted the bands.", "Without spin–orbit coupling, the gap in r²SCAN+rVV10 of a compound of Pb, Bi or Po can be far wider than the real one, as it is in PbTe and Bi₂Te₃.", "With spin–orbit coupling a gap in r²SCAN+rVV10 is usually too narrow, unless the bands are inverted, so it needn't be nearer the real one than the gap without.", "r²SCAN+rVV10 can choose the wrong magnetic order, or give one to a crystal that really has none."], "structure": {"cell": {"a": 4.678, "c": 27.12}, "sites": [["Cs", "3a", 0, 0, 0], ["Cm", "3b", 0, 0, 0.5], ["Po", "6c", 0, 0, 0.2323]], "relaxed_in": "r²SCAN+rVV10", "starting_structure": "a guess, made by putting other elements into another crystal's structure, with its cell estimated from like compounds, by learned potentials and a fit to DFT's volumes"}, "values": {"filled_shells": {"Cs 5p": {"electrons_per_atom": 6.0, "centre_eV": -8.95, "lower_mark_eV": -9.2, "upper_mark_eV": -8.8}, "Cm 6d": {"electrons_per_atom": 1.8, "centre_eV": -2.39, "lower_mark_eV": -10.2, "upper_mark_eV": -1.1}, "Cm 5f": {"electrons_per_atom": 7.1, "centre_eV": -3.42, "lower_mark_eV": -3.5, "upper_mark_eV": -3.2}, "Po 6p": {"electrons_per_atom": 4.7, "centre_eV": -1.56, "lower_mark_eV": -2.9, "upper_mark_eV": -0.6}}, "shares_within_0.3_eV_of_the_valence_band_top_percent": {"Po 6p": 84, "Cm 5f": 9, "Cm 6d": 4, "the rest": 2}, "shares_within_0.3_eV_of_the_conduction_band_bottom_percent": {"Cm 5f": 50, "Cm 6d": 36, "Po 6p": 3, "the rest": 12}, "shares_of_the_highest_filled_state_percent": {"Po 6p": 87, "Cm 5f": 12, "the rest": 1}, "shares_of_the_lowest_empty_state_percent": {"Cm 6d": 73, "Po 6p": 4, "the rest": 24}}, "ground_state": {"method": "r²SCAN+rVV10", "program": "our DFT code", "energy_above_hull_meV_per_atom": 0, "magnetic_order": "antiferromagnetic"}, "notes_on_the_results": {"notes": ["The highest energy at which Cs 5p holds most of the states is −8.75 eV, and the next band begins 5.20 eV above that."]}, "run_times": {"this_property": ["Our DFT code, r²SCAN+rVV10 single point with density of states (8 atoms, 108 k-points, 1,008-point k-mesh for the density of states, spin-polarised): 2.2 min on 16 vCPUs (Intel Xeon)."]}}